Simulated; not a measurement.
{"formula": "RbKGeSeS2", "space_group": "C2/m", "property": "refractive index and optical absorption", "method": {"name": "r²SCAN+rVV10 by independent particles, moved to HSE06's gap, without excitons, local fields, phonons or spin–orbit coupling", "program": "dft", "known_error": "In our tests on 54 crystals with direct gaps over 1.2 eV, it missed the refractive index measured below the gap by 3% on average, while Abbe numbers were about a quarter too high, and absorption near the edge was often only half the measured."}, "notes": ["The onsets share the error of HSE06's gap. In our tests on 150 semiconductors to which it gave 1 to 4 eV, HSE06 missed the measured gap by 0.3 eV on average, and was up to about 1 eV too narrow in ionic ones.", "Coordinates of k are in the reciprocal axes of the conventional cell.", "The remaining notes are on the crystal's structure and ground state.", "The gap in r²SCAN+rVV10 is typically 20 to 30% too narrow, by our tests."], "values": {"refractive_index_at_long_wavelengths": 2.0, "electronic_permittivity": 4.01, "refractive_index_at_589_nm": 2.08, "refractive_index_at_589_nm_by_polarisation": {"along b": 1.97, "perpendicular to the bc plane": 2.09, "along c": 2.17}, "birefringence_at_long_wavelengths": 0.16, "birefringence_at_589_nm": 0.191, "abbe_number": 18, "onset_of_direct_absorption_at_1_per_μm_eV": 3.35, "onset_above_band_gap_eV": 0.49, "onset_of_direct_absorption_at_10_per_μm_eV": 4.09, "direct_absorption_at_589_nm_per_μm": 0, "efficiency_of_an_ideal_solar_cell_0.5_μm_thick_by_direct_absorption_percent": 1.7}, "structure": {"cell": {"a": 13.35, "b": 6.808, "c": 9.718, "beta": 126.37}, "sites": [["Rb", "4i", 0.207, 0, 0.8313], ["K", "4i", 0.4206, 0, 0.6338], ["Ge", "4i", 0.1224, 0, 0.1874], ["Se", "4i", 0.1136, 0, 0.4159], ["S", "4g", 0, 0.2473, 0], ["S", "4i", 0.3026, 0, 0.2361]], "relaxed_in": "r²SCAN+rVV10", "starting_structure": "a calculated one from the Open Quantum Materials Database"}, "ground_state": {"method": "r²SCAN+rVV10", "program": "dft", "energy_above_hull_meV_per_atom": 0, "magnetic_order": "none"}, "notes_on_the_results": {"notes": ["Every transition is moved up by 0.71 eV, which makes the least direct gap 3.10 eV, as in HSE06. The band gap in HSE06 is 2.86 eV, and without phonons nothing is absorbed between the two.", "The transition across r²SCAN+rVV10's least direct gap, at a point near k = (0.93, 0, −0.55), is forbidden or nearly so: its Kane energy 2|p|²/m is under 0.01 eV. The first transition at that point whose mean Kane energy is 1 eV or more lies 1.65 eV higher.", "Some polarisation reaches 1 per μm at 3.24 eV, and at 3.67 eV all of them do, a spread of 0.42 eV. The first polarisation lies along b and the last nearly perpendicular to the bc plane, 90° apart. In between, the strongest absorption falls back to 1.3 per μm, at 3.39 eV.", "Up to 10 eV, the mean ε₂, smoothed by 0.1 eV, has peaks of 3.5 at 5.0 eV, 7.9 at 7.3 eV and 6.1 at 8.3 eV.", "Sunlight (AM1.5G) offers 2.7 mA/cm² above the band gap of 2.86 eV, of which a film 500 nm thick on a mirror, with no reflection at its front, absorbs 0.7 by direct transitions. With only the radiative loss of a perfect absorber with that gap, a film's efficiency would be 1.7%."]}, "run_times": {"this_property": ["HSE06 single point with band energies (12 atoms, 36 k-points, bands at 4 k-points): 29 s on 16 vCPUs (Intel Xeon).", "r²SCAN+rVV10 single point with independent-particle optics (12 atoms, 48 k-points, 123 bands, k·p interpolation between the k-points): 45 s on 4 vCPUs (AMD EPYC).", "r²SCAN+rVV10 single point with independent-particle optics (12 atoms, 48 k-points, 1 k-point for the optics, 23 empty bands): 29 s on 4 vCPUs (AMD EPYC).", "Together these used 13 vCPU-minutes."]}}